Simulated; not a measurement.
{"material": "amorphous Si₆₁Al₁₅Mg₁₃Zr₁₁ oxynitride with 45% N", "nominal_atomic_percent": {"Al": 6.08, "Mg": 5.27, "N": 26.75, "O": 32.69, "Si": 24.74, "Zr": 4.46}, "how_its_cells_were_made": "The learned potential PET-MAD-S 1.6 cooled 6 melts of about 99 atoms (starting temperature 3600 to 4100 K) at 80 to 91 K/ps, with its pressure corrected to DFT's, to 45% of their starting temperature, and then to 300 K in a few ps. VASP, in r²SCAN+rVV10 without spin, then relaxed each glass's atoms and volume at 0 K. Springs kept the hot anions from pairing. So fast a quench leaves more disorder than a real glass has, and the composition may really crystallise or unmix.", "cell": "Number 1 of 6. One cell's values scatter about the glass's.", "atoms_in_the_cell": {"Al": 6, "Mg": 5, "N": 26, "O": 31, "Si": 24, "Zr": 4}, "structure": {"method": "A learned potential's quench, last relaxed in r²SCAN+rVV10 by our DFT code.", "cubic_cell_side_angstrom": 10.55, "positions_angstrom": {"Al": [[10.36, 6.87, 2.24], [7.82, 1.87, 7.27], [0.18, 7.77, 5.4], [3.57, 10.53, 7.7], [2.56, 7.52, 3.09], [6.49, 0.73, 4.74]], "Mg": [[6.76, 7.44, 8.83], [7.77, 9.68, 2.73], [5.61, 4.57, 0.41], [0.01, 1.73, 8.78], [3.97, 4.11, 2.8]], "N": [[6.25, 7.33, 0.44], [7.86, 1.3, 9.06], [0.87, 0.45, 4.26], [7.51, 0.38, 6.21], [7.35, 1.45, 3.29], [5.06, 4.26, 4.66], [7.69, 2.14, 1.04], [0.95, 8.2, 3.77], [9.25, 9.69, 3.98], [9.09, 4.59, 5.79], [3.05, 8.77, 7.84], [1.48, 6.83, 6.42], [2.45, 5.4, 8.63], [7.41, 5.89, 7.71], [4.05, 8.38, 2.23], [9.67, 1.99, 6.88], [1.16, 3.8, 6.86], [3.91, 3.51, 7.03], [4.04, 5.63, 1.2], [10.07, 10.16, 9.55], [6.6, 3.25, 7.07], [7.71, 9.25, 8.42], [7.25, 4.1, 9.77], [10.15, 5.76, 8.07], [5.86, 9.65, 3.97], [8.71, 7.34, 9.87]], "O": [[1.62, 3.87, 0.77], [5.16, 5.08, 8.78], [4.07, 6.22, 6.58], [5.41, 0.35, 1.68], [8.43, 3.98, 3.03], [2.19, 2.27, 2.57], [8.71, 7.72, 2.01], [5.27, 3.03, 1.73], [3.43, 0.22, 3.44], [1.57, 6.99, 1.7], [9.64, 3.15, 9.84], [9.2, 7.32, 6.25], [3.61, 7.59, 10.21], [1.1, 7.64, 9.48], [10.51, 3.25, 4.44], [6.06, 8.58, 6.52], [10.24, 5.65, 0.88], [5.19, 1.68, 5.35], [3.71, 8.43, 5.33], [1.07, 1.44, 0.16], [0.45, 9.89, 1.68], [3.24, 6.07, 3.94], [10.14, 5.93, 3.71], [5.69, 6.92, 4.57], [5.27, 0.1, 7.85], [10.13, 2.27, 2.07], [2.4, 1.28, 7.53], [7.84, 9.65, 0.58], [2.22, 9.88, 10.15], [0.09, 9.25, 6.64], [2.61, 2.27, 5.09]], "Si": [[2.49, 2.7, 6.64], [10.25, 3.33, 6.08], [0.75, 10.37, 0.17], [9.5, 4.54, 4.12], [6.25, 1.76, 1.91], [8.32, 10.3, 9.62], [4.55, 5.8, 4.86], [2.25, 1.25, 3.88], [2.5, 8.45, 9.42], [5.38, 8.43, 5.05], [8.55, 2.44, 2.47], [3.84, 4.98, 7.84], [1.05, 2.52, 1.41], [5.28, 3.17, 5.94], [7.85, 7.91, 0.64], [0.27, 9.7, 3.33], [1.19, 5.46, 7.47], [6.66, 4.5, 8.21], [8.83, 5.85, 6.85], [4.61, 9.9, 2.75], [4.63, 7.27, 1.0], [2.97, 7.63, 6.58], [8.09, 2.63, 10.05], [6.65, 9.92, 7.29]], "Zr": [[9.17, 5.3, 9.86], [9.76, 0.16, 5.63], [2.15, 5.71, 0.26], [9.92, 8.15, 8.37]]}}, "density": {"method": "The volume that VASP's r²SCAN+rVV10 gave after the learned potential's quench.", "known_error": "It was 4% from the measured density (root mean square) in 45 oxide glasses and dense films.", "g_per_cm3": 3.09}, "thermal_conductivity": {"method": "Calculated by the harmonic theory of Allen and Feldman, in r²SCAN+rVV10 without spin, by our plane-wave PAW DFT code. That relaxed the cell's atoms again at its volume, to 0.003 eV/Å, and found its force constants by perturbation theory, at 500 eV and Γ. They were interpolated to 4×4×4 wavevectors, with the long-ranged forces of the Born charges. A mode's diffusivity sums its couplings to the others by the heat flux, and we gave that sum's delta function a Gaussian's standard deviation of 1.6 meV, which is four spacings of the lower half of the modes. The modes have Bose–Einstein statistics, and the structure is frozen at every temperature. Anharmonicity, the long free paths of sound waves, any electrons' heat and a film's interfaces are left out.", "known_error": "It usually reads low, and it failed its check on films. For about 55 bulk oxide glasses at room temperature, it gave a median 0.8 of the measured value, and 0.65 to 1.1 for eight in ten. About a quarter of those were measured as diffusivities, which we multiplied by our own heat capacities. For 19 oxide and nitride films the median was 0.8 too, but that range was 0.5 to 1.6, and it predicted the changes between one laboratory's films no better than assuming none. In–Zn and In–Ga–Zn oxides read 0.45 to 0.75, and no oxide of Hf or Zr could be checked. Other temperatures are nearly unchecked, and the cold values can be much lower still, as Si₃N₄'s was at 100 K.", "at_300_k_w_per_m_k": 1.08, "along_x_y_and_z_at_300_k_w_per_m_k": [1.02, 1.14, 1.07], "by_temperature_w_per_m_k": {"100 K": 0.461, "150 K": 0.693, "200 K": 0.863, "250 K": 0.986, "300 K": 1.08, "400 K": 1.2, "500 K": 1.27, "600 K": 1.32}}, "dielectric_response": {"method": "Perturbation theory in r²SCAN+rVV10 by our DFT code, on a shifted 2×2×2 mesh, with the ions' part from the harmonic modes at Γ. One soft mode can dominate that part in a cell.", "known_error": "These weren't themselves checked against measurements. In 356 oxide cells both constants were a median 2% above those of a method in VASP, whose static constant erred by about 25% against measured oxides. That one was 1.6 to 1.8 times too high for five of nine films with much La or Zr, and only 0.4 to 0.6 of the four highest measured constants, those of Nb₂O₅, SrTa₂O₆, LaLuO₃ and a bismuth borate.", "electronic_dielectric_constant": 3.38, "static_dielectric_constant": 10.5, "mean_born_charges_e": {"Al": 2.81, "Mg": 2.11, "N": -2.33, "O": -1.98, "Si": 3.21, "Zr": 4.37}}, "run_times": ["r²SCAN+rVV10 relaxation, perturbation theory with a field and Allen–Feldman sums in our DFT code (96 atoms): 328 s on 16 vCPUs (AMD EPYC)."]}